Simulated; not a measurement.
{"formula": "Sc3Mg3Pd2Au", "space_group": "P-62m", "property": "Mössbauer parameters", "of": {"nucleus": "197Au"}, "method": {"name": "r²SCAN", "program": "dft", "known_error": "Those of linear gold(I) were 11 to 38% too small, and those of square-planar gold(III) up to 1.9 mm/s off, most of all where the measured one is near zero."}, "notes": ["Spin–orbit coupling is left out, which can move the gradients at and beside Au. In our tests it moved some heavy elements' by next to nothing, and Bi's in Bi₂Se₃ by over half.", "The line was fitted to shifts from −1.47 to +2.45 mm/s, so one outside that range may be further off."], "values": {"sites": {"Au": {"isomer_shift_mm_per_s": null, "quadrupole_splitting_mm_per_s": 1.13, "Vzz_1e21_V_per_m2": 10.7, "asymmetry": 0, "Vzz_axis": "along c"}}}, "structure": {"cell": {"a": 7.161, "c": 3.956}, "sites": [["Sc", "3f", 0.4116, 0, 0], ["Mg", "3g", 0.7436, 0, 0.5], ["Pd", "2d", "1/3", "2/3", 0.5], ["Au", "1a", 0, 0, 0]], "relaxed_in": "r²SCAN", "starting_structure": "a calculated one from the Open Quantum Materials Database"}, "ground_state": {"method": "r²SCAN", "program": "dft", "energy_above_hull_meV_per_atom": 29, "magnetic_order": "none"}, "notes_on_the_results": {"notes": ["The parameters are for atoms at rest. Velocities are for the γ ray of 77.3 keV. The splitting has the sign of eQVzz, for the ground level's tabulated quadrupole moment Q of +547 mb (Stone, IAEA, INDC(NDS)-0833, 2021).", "At Au the isomer shift comes out as +6.92 mm/s.", "By Löwdin's projections in the DFT code, Au's d orbitals hold 9.74 electrons, and dxy + dx²−y² − (dxz + dyz)/2 − dz² is −0.04, with z along the axis of Vzz. These counts move charge from anions to cations, so they compare only between sites with like neighbours, and to about 0.03 electron. A positive imbalance makes Vzz more positive, but uneven p orbitals, which aren't counted, often outweigh it.", "The isomer shift is against a source in Pt, from the density at the nucleus by a straight line that is fitted to the measured shifts of 12 sites. It misses those by nearly a fifth of their range, so the shift isn't given as a value."]}, "run_times": {"this_property": ["r²SCAN single point with electric field gradients (9 atoms, 3,024 k-points): 2.2 min on 4 vCPUs (Intel Xeon).", "r²SCAN single point with electric field gradients on a coarser k-mesh as a check (9 atoms, 1,296 k-points): 2.6 min on 4 vCPUs (Intel Xeon).", "r²SCAN single point (9 atoms, 637 k-points): 24 s on 4 vCPUs (AMD EPYC).", "Together these used 21 vCPU-minutes."]}}